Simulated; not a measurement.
{"formula": "Sc2SiS", "space_group": "Cmcm", "property": "optical response and colour of a metal", "method": {"name": "r²SCAN", "program": "dft", "known_error": "In our tests on 21 metals, its reflectance near 633 nm missed the measured one by 4 percentage points in the median, but by 19 to 28 in copper, TiN and AuAl₂, and in an earlier test by 38 in VN."}, "notes": ["The spectrum is that of independent particles, without local fields or spin–orbit coupling. The free electrons' damping isn't calculated, but taken as 0.1 eV. The transitions between bands are smeared by 0.1 eV, and their lifetimes, which would smooth peaks and dips, are left out.", "A reflectance is a flat surface's at normal incidence, and the colour is that of its mirror reflection in daylight. They and ε are means over polarisations. The film is free-standing and has that mean ε, and the sunlight is AM1.5G. The sphere is far smaller than the wavelength, and a value for a range is a mean over photon energy. The dip is the lowest clear local minimum from 390 to 750 nm, and its place is only rough.", "The lowest plasmon is taken as the first energy at which ε₁ rises through zero with an ε₂ under 2, or under 5 if that zero is sharp. The strongest peak of energy loss can lie far higher. Over 8 eV ε₁ often grazes zero, so the plasmon can be many eV wide, and another zero could have counted. Its energy hasn't been tested against measurement."], "structure": {"cell": {"a": 3.81, "b": 20.342, "c": 3.697}, "sites": [["Sc", "4c", 0, 0.0663, 0.25], ["Sc", "4c", 0, 0.3228, 0.25], ["Si", "4c", 0, 0.4586, 0.25], ["S", "4c", 0, 0.1918, 0.25]], "relaxed_in": "r²SCAN", "starting_structure": "a calculated one from the Alexandria database"}, "values": {"unscreened_plasma_energy_of_free_electrons_eV": 3.04, "least_unscreened_plasma_energy_over_polarisations_eV": 2.67, "polarisation_of_plasmon_and_onset": "along c", "lowest_plasmon_eV": 18.08, "interband_onset_eV": null, "reflectance_percent": {"450 nm": 36, "550 nm": 37, "633 nm": 43, "650 nm": 43}, "permittivity_at_633_nm": {"ε1": 1.9, "ε2": 12}, "dip_in_reflectance": {"wavelength_nm": 490, "reflectance_percent": 34}, "interband_ε2": {"0.5 eV": 54, "0.75 eV": 29, "1 eV": 19, "1.25 eV": 14, "1.5 eV": 11, "2 eV": 12, "3 eV": 9.4, "5 eV": 8.0}, "colour_CIELAB": {"L*": 68, "a*": 5, "b*": 3, "C*": 6}, "sunlight_absorbed_by_an_opaque_piece_percent": 53, "daylight_through_a_10_nm_film_percent": 42, "width_of_hyperbolic_range_eV": 0.0, "absorption_of_a_small_sphere_in_water_um2_per_um3": {"400 to 700 nm": 18, "700 to 1350 nm": 9.3}, "mean_interband_ε2_from_800_to_2500_nm": 23}, "ground_state": {"method": "r²SCAN", "program": "dft", "energy_above_hull_meV_per_atom": 0, "magnetic_order": "none"}, "notes_on_the_results": {"notes": ["The free electrons' plasma energy is 3.04 eV (2.8 along a, 2.7 along b and 3.6 along c). The plasmon is given for light polarised along c, where the crystal conducts best. That polarisation's ε₁ first rises through zero at 1.73 eV, but with an ε₂ of 8.5 that is too damped to count as a plasmon. The lowest zero that is sharp, or has little loss, is the plasmon at 18.08 eV.", "For light polarised along c, the ε₂ of the transitions between bands is already over 1 at 0.3 eV, the lowest energy that is looked at, so no onset is given. A clear window, in which it stays under 1 just above the plasmon, is looked for only where the plasmon lies under 5 eV.", "At 633 nm, depending on the polarisation, it reflects 41% along a, 48% along b and 39% along c, a contrast of 9 points.", "The absorption of a small sphere of it in water has no strong, clear peak between 0.5 and 5 eV, but rises to 47 μm² per μm³ by 5 eV. The sphere's plasmon needs ε₁ near −3.5 and a small ε₂.", "From 1.14 eV to 1.73 eV, ε₁ is negative for one polarisation and positive for another, and that is the widest of several such stretches. But to count as hyperbolic it has to be larger in size than ε₂ in both, and no such range is 0.05 eV wide. Within that stretch it comes nearest at 1.53 eV, where ε is 5.0 + 12i along a, 4.2 + 11i along b and −4.1 + 9.9i along c."]}, "run_times": {"this_property": ["r²SCAN single point with independent-particle optics (8 atoms, 480 k-points, 63 empty bands): 4.5 min on 4 vCPUs (AMD EPYC)."]}}